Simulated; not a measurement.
{"formula": "BaZnAsF", "space_group": "P4/nmm", "property": "relaxed structure and formation energy", "method": {"name": "r²SCAN", "program": "dft", "known_error": "On compounds other than oxides and halides in our tests, it missed measured formation enthalpies by 0.06 eV per atom and volumes by 1.6% on average. Its competing phases and elements may have used one too. Put on one zero, their energies agreed within 0.13 meV per atom in nine of ten, but about one magnetic run in fifty ended in another state."}, "notes": ["A learned potential took the relaxation's first steps, and DFT finished it. No distortion of lower symmetry was looked for, except any that an order of spins or orbitals brings, so the crystal may be unstable against one.", "The hull is built from a list of measured and predicted phases of these elements, in the same method. Most of those were relaxed by a learned potential and then loosely by DFT, which in a few left the potential's cell as it was.", "The formation energy is relative to bcc Ba, hcp Zn, black As (not its usual form) and F₂ molecules.", "Our list of phases has no other structure of this formula, so none was compared."], "caution": "Some of these results are doubtful; see the notes after them.", "structure": {"origin_choice": 2, "cell": {"a": 4.234, "c": 9.566}, "sites": [["Ba", "2c", 0.25, 0.25, 0.3366], ["Zn", "2a", 0.75, 0.25, 0], ["As", "2c", 0.25, 0.25, 0.8455], ["F", "2b", 0.75, 0.25, 0.5]], "relaxed_in": "r²SCAN", "before_relaxation": {"source": "a calculated one from the Materials Project", "space_group": "P4/nmm", "origin_choice": 2, "cell": {"a": 4.299, "c": 9.622}, "sites": [["Ba", "2c", 0.25, 0.25, 0.3355], ["Zn", "2a", 0.75, 0.25, 0], ["As", "2c", 0.25, 0.25, 0.8434], ["F", "2b", 0.75, 0.25, 0.5]]}}, "values": {"formation_energy_eV_per_atom": -2.119, "energy_above_hull_meV_per_atom": 0, "cohesive_energy_eV_per_atom": 3.93, "band_gap_eV": 0.59, "gap_is_direct": true, "least_direct_gap_eV": 0.59, "density_g_per_cm3": 5.75, "volume_Å3_per_atom": 21.43, "magnetic_order": "none", "dimensions_of_bonding": 3, "is_polar": false, "nearest_neighbours_Å": {"Zn–As": 2.58, "Ba–F": 2.63}, "neighbours": {"Ba": "4 F at 2.63 Å and 4 As at 3.46 Å [BaF₄As₄ square antiprism]", "Zn": "4 As at 2.58 Å and 4 Zn at 2.99 Å [ZnAs₄ tetrahedron]", "As": "4 Zn at 2.58 Å and 4 Ba at 3.46 Å", "F": "4 Ba at 2.63 Å"}, "shortest_distances_of_other_pairs_Å": {"Ba–Zn": 3.85}, "lowest_mixture_of_other_formulas": [{"formula": "BaZn2As2", "space_group": "Pnma", "share_of_atoms": 0.625, "formation_energy_eV_per_atom": -0.84, "structure_is_from": "the Materials Project"}, {"formula": "BaF2", "space_group": "Fm-3m", "share_of_atoms": 0.375, "formation_energy_eV_per_atom": -4.183, "structure_is_from": "the Materials Project"}], "energy_above_that_mixture_meV_per_atom": -25}, "measured": ["The measured bulk modulus is 56 GPa, at room temperature, by x-ray diffraction under pressure, on a polycrystal (Chen et al., Chinese Physics B, 2016).", "The measured Debye temperature is about 292 K, from the low-temperature heat capacity, on a polycrystal (Chen et al., Chinese Physics B, 2016)."], "notes_on_the_results": {"notes": ["With a gap as narrow as this crystal's, r²SCAN can put the wrong valley lowest, as it does in Ge.", "Through its 4 As and 4 F, Ba shares faces with 4 Ba, edges with 4 Ba and 4 Zn, and corners with 4 Ba and 8 Zn. Through its 4 As, Zn shares edges with 4 Ba and 4 Zn, and corners with 8 Ba and 4 Zn (Zn–As–Zn 110°).", "The relaxed crystal is itself among the listed phases, one from the Materials Project, and the Materials Project or the COD lists a sample in its space group.", "No moments survive from a start with parallel spins.", "The band gap is direct, at Γ.", "At its size, the gap in r²SCAN is typically 20 to 40% too narrow, by our tests, and can be under half the real one."]}, "run_times": {"relaxation_and_ground_state": ["r²SCAN single point, 2 runs (8 atoms): 11 s (256 k-points) and 12 s (64 k-points, spin-polarised) on 4 vCPUs (AMD EPYC).", "r²SCAN relaxation (8 atoms, 100 k-points, 6 steps): 15 s on 4 vCPUs (AMD EPYC).", "r²SCAN single point with band energies, 2 runs (8 atoms, 128 k-points): 8 s (bands at 3 k-points) and 16 s (bands at 91 k-points) on 4 vCPUs.", "Together these used 4.1 vCPU-minutes."]}}